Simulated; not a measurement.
{"material": "amorphous Ti₀.₇Ta₀.₃O₁.₅₆N₀.₃₉ on 4H-SiC", "family": "amorphous insulators on GaN and silicon carbide", "design": {"channel": "4H-SiC", "host": "Ti", "guest": "Ta", "share": 0.3, "nitrogen": 0.2}, "what": "one periodic stack of amorphous Ti₀.₇Ta₀.₃O₁.₅₆N₀.₃₉ and 4H-SiC(0001), with two interfaces", "formula": "Ta10Ti23C120H24N14O62Si120", "method": "Quenched from the melt with the learned potential PET-MAD, and partly relaxed in r²SCAN with the channel's inner planes held. The barriers use this stack's line-up, HSE06 edges for the channel, and dielectric-dependent PBE0 edges for the vibrating glass. The channel is two mirrored halves, whose backs are capped with hydrogen and face each other across a gap.", "check_against_measurements": {"summary": "Barriers for holes were compared with 18 photoemission values from three groups, mostly of simple oxides on GaN. A change of insulator within one group's values was 0.63 eV off, against 1.03 eV for predicting no change, but among the metal oxides alone it was hardly better than predicting no change. Barriers for electrons failed the same check (1.6 eV off, no better than no change), and oxynitrides, the interface's own dipole and the other properties are unchecked.", "properties": {"barrier for holes": {"bar": "missed, with an error in a change of 0.63 eV, where 0.5 was allowed and predicting no change gives 1.03", "least_change_taken_as_resolved": "0.65 eV"}}, "failed": {"barrier for electrons": "an error in a change of 1.63 eV, against a bar of 0.50 and 1.60 for predicting no change"}}, "known_limit": "Against 12 measured cases on GaN and SiC, ten of this method's conduction edges were within about 0.8 eV, as often high as low. MgO's was about 3 eV too low, and that of an oxide of Al and Ti 1.5 eV too high. So a change in the barrier for electrons between insulators was no better than predicting none.", "caveats": ["By our own rule, a cell is partly crystallised if its cations' strongest Bragg peak is over half a perfect crystal's. Glassy ones have 0.15 to 0.4 of it, and some lie between.", "The hybrid's gaps of these glasses can miss those of real films by about 2 eV either way. Silica's is 9.9 eV against a measured 8.9 (Afanas'ev and Stesmans, 2000), and MgO's barriers on GaN are 2.3 eV for holes and 0.1 for electrons, against a measured 1.2 and 2.8 (Supardan and colleagues, 2019)."], "quench_ps": 13.8, "partly_crystallised": false, "strongest_bragg_peak_of_the_cations": 0.31, "barriers_ev": {"electrons": -0.58, "holes": 1.21}, "r2scan_gap_at_one_k_point_ev": 1.669, "largest_force_left_ev_angstrom": 0.045, "structure_from_learned_potential": {"lattice_angstrom": [[9.228, 5.328, 0.0], [-9.228, 5.328, 0.0], [0.0, 0.0, 45.143]], "sites_fractional": [["Si", 0.006, 0.5041, 0.6072], ["Si", 0.1645, 0.8332, 0.605], ["Si", 0.9965, 0.9961, 0.6087], ["Si", 0.1673, 0.335, 0.6054], ["Si", 0.3335, 0.6659, 0.6039], ["Si", 0.3293, 0.1733, 0.6095], ["Si", 0.4993, 0.5018, 0.6072], ["Si", 0.6625, 0.833, 0.6075], ["Si", 0.4985, 0.0004, 0.6088], ["Si", 0.6661, 0.3345, 0.6067], ["Si", 0.8302, 0.6679, 0.6085], ["Si", 0.8368, 0.1701, 0.6077], ["C", 0.1668, 0.6677, 0.5914], ["C", 0.3333, 0.005, 0.5948], ["C", 0.1618, 0.1642, 0.5935], ["C", 0.3345, 0.4991, 0.5916], ["C", 0.4996, 0.8369, 0.5926], ["C", 0.4993, 0.3343, 0.5935], ["C", 0.666, 0.6676, 0.5932], ["C", 0.832, 0.0004, 0.5944], ["C", 0.6667, 0.167, 0.5945], ["C", 0.8353, 0.5024, 0.5946], ["C", 0.9962, 0.8316, 0.5932], ["C", 0.0007, 0.3362, 0.5927], ["Si", 0.1662, 0.6664, 0.5505], ["Si", 0.3338, 0.0016, 0.552], ["Si", 0.1656, 0.1656, 0.5517], ["Si", 0.3339, 0.4996, 0.5506], ["Si", 0.5003, 0.8346, 0.5511], ["Si", 0.4994, 0.3333, 0.5516], ["Si", 0.6666, 0.6668, 0.5515], ["Si", 0.8333, 0.0001, 0.552], ["Si", 0.6664, 0.1663, 0.5518], ["Si", 0.8338, 0.5008, 0.5518], ["Si", 0.9986, 0.8329, 0.5514], ["Si", 1.0, 0.3339, 0.5511], ["C", 0.1667, 0.5, 0.5375], ["C", 0.3333, 0.8333, 0.5375], ["C", 0.1667, 1.0, 0.5375], ["C", 0.3333, 0.3333, 0.5375], ["C", 0.5, 0.6667, 0.5375], ["C", 0.5, 0.1667, 0.5375], ["C", 0.6667, 0.5, 0.5375], ["C", 0.8333, 0.8333, 0.5375], ["C", 0.6667, 1.0, 0.5375], ["C", 0.8333, 0.3333, 0.5375], ["C", 0.0, 0.6667, 0.5375], ["C", 0.0, 0.1667, 0.5375], ["Si", 0.1667, 0.5, 0.4955], ["Si", 0.3333, 0.8333, 0.4955], ["Si", 0.1667, 1.0, 0.4955], ["Si", 0.3333, 0.3333, 0.4955], ["Si", 0.5, 0.6667, 0.4955], ["Si", 0.5, 0.1667, 0.4955], ["Si", 0.6667, 0.5, 0.4955], ["Si", 0.8333, 0.8333, 0.4955], ["Si", 0.6667, 1.0, 0.4955], ["Si", 0.8333, 0.3333, 0.4955], ["Si", 0.0, 0.6667, 0.4955], ["Si", 0.0, 0.1667, 0.4955], ["C", 0.1667, 0.6667, 0.4815], ["C", 0.3333, 0.0, 0.4815], ["C", 0.1667, 0.1667, 0.4815], ["C", 0.3333, 0.5, 0.4815], ["C", 0.5, 0.8333, 0.4815], ["C", 0.5, 0.3333, 0.4815], ["C", 0.6667, 0.6667, 0.4815], ["C", 0.8333, 0.0, 0.4815], ["C", 0.6667, 0.1667, 0.4815], ["C", 0.8333, 0.5, 0.4815], ["C", 0.0, 0.8333, 0.4815], ["C", 0.0, 0.3333, 0.4815], ["Si", 0.1667, 0.6667, 0.4397], ["Si", 0.3333, 0.0, 0.4397], ["Si", 0.1667, 0.1667, 0.4397], ["Si", 0.3333, 0.5, 0.4397], ["Si", 0.5, 0.8333, 0.4397], ["Si", 0.5, 0.3333, 0.4397], ["Si", 0.6667, 0.6667, 0.4397], ["Si", 0.8333, 0.0, 0.4397], ["Si", 0.6667, 0.1667, 0.4397], ["Si", 0.8333, 0.5, 0.4397], ["Si", 0.0, 0.8333, 0.4397], ["Si", 0.0, 0.3333, 0.4397], ["C", 1.0, 0.5, 0.4259], ["C", 0.1667, 0.8333, 0.4259], ["C", 0.0, 0.0, 0.4259], ["C", 0.1667, 0.3333, 0.4259], ["C", 0.3333, 0.6667, 0.4259], ["C", 0.3333, 0.1667, 0.4259], ["C", 0.5, 0.5, 0.4259], ["C", 0.6667, 0.8333, 0.4259], ["C", 0.5, 1.0, 0.4259], ["C", 0.6667, 0.3333, 0.4259], ["C", 0.8333, 0.6667, 0.4259], ["C", 0.8333, 0.1667, 0.4259], ["Si", 1.0, 0.5, 0.384], ["Si", 0.1667, 0.8333, 0.384], ["Si", 0.0, 0.0, 0.384], ["Si", 0.1667, 0.3333, 0.384], ["Si", 0.3333, 0.6667, 0.384], ["Si", 0.3333, 0.1667, 0.384], ["Si", 0.5, 0.5, 0.384], ["Si", 0.6667, 0.8333, 0.384], ["Si", 0.5, 1.0, 0.384], ["Si", 0.6667, 0.3333, 0.384], ["Si", 0.8333, 0.6667, 0.384], ["Si", 0.8333, 0.1667, 0.384], ["C", 0.1667, 0.6667, 0.37], ["C", 0.3333, 0.0, 0.37], ["C", 0.1667, 0.1667, 0.37], ["C", 0.3333, 0.5, 0.37], ["C", 0.5, 0.8333, 0.37], ["C", 0.5, 0.3333, 0.37], ["C", 0.6667, 0.6667, 0.37], ["C", 0.8333, 0.0, 0.37], ["C", 0.6667, 0.1667, 0.37], ["C", 0.8333, 0.5, 0.37], ["C", 0.0, 0.8333, 0.37], ["C", 0.0, 0.3333, 0.37], ["H", 0.1667, 0.6667, 0.3463], ["H", 0.3333, 0.0, 0.3463], ["H", 0.1667, 0.1667, 0.3463], ["H", 0.3333, 0.5, 0.3463], ["H", 0.5, 0.8333, 0.3463], ["H", 0.5, 0.3333, 0.3463], ["H", 0.6667, 0.6667, 0.3463], ["H", 0.8333, 0.0, 0.3463], ["H", 0.6667, 0.1667, 0.3463], ["H", 0.8333, 0.5, 0.3463], ["H", 0.0, 0.8333, 0.3463], ["H", 0.0, 0.3333, 0.3463], ["Si", 0.0007, 0.5009, 0.9998], ["Si", 0.1649, 0.8346, 0.0], ["Si", 0.9993, 0.0003, 0.9996], ["Si", 0.1617, 0.3307, 0.0001], ["Si", 0.3318, 0.67, 0.9996], ["Si", 0.3324, 0.1682, 0.0001], ["Si", 0.4988, 0.4987, 0.9996], ["Si", 0.6626, 0.8358, 0.9997], ["Si", 0.4962, 0.9994, 1.0], ["Si", 0.6623, 0.3344, 0.9988], ["Si", 0.8338, 0.6706, 0.9995], ["Si", 0.8334, 0.1704, 0.9995], ["C", 0.1651, 0.6677, 0.0139], ["C", 0.3316, 0.0011, 0.014], ["C", 0.165, 0.1666, 0.014], ["C", 0.331, 0.5005, 0.0125], ["C", 0.4974, 0.8341, 0.0145], ["C", 0.4982, 0.3336, 0.0145], ["C", 0.6651, 0.6684, 0.0129], ["C", 0.8326, 0.0018, 0.0128], ["C", 0.6649, 0.1677, 0.0128], ["C", 0.8322, 0.501, 0.0125], ["C", 0.9991, 0.8351, 0.0142], ["C", 0.9986, 0.3348, 0.0144], ["Si", 0.1664, 0.6668, 0.0557], ["Si", 0.3331, 0.0002, 0.0557], ["Si", 0.1664, 0.1665, 0.0557], ["Si", 0.3329, 0.5001, 0.0552], ["Si", 0.4994, 0.8334, 0.0559], ["Si", 0.4997, 0.3332, 0.0558], ["Si", 0.6664, 0.6669, 0.0553], ["Si", 0.8333, 0.0004, 0.0553], ["Si", 0.6663, 0.1669, 0.0552], ["Si", 0.8331, 0.5001, 0.0551], ["Si", 1.0, 0.8338, 0.0558], ["Si", 0.9998, 0.3337, 0.0559], ["C", 0.1667, 0.5, 0.0696], ["C", 0.3333, 0.8333, 0.0696], ["C", 0.1667, 1.0, 0.0696], ["C", 0.3333, 0.3333, 0.0696], ["C", 0.5, 0.6667, 0.0696], ["C", 0.5, 0.1667, 0.0696], ["C", 0.6667, 0.5, 0.0696], ["C", 0.8333, 0.8333, 0.0696], ["C", 0.6667, 1.0, 0.0696], ["C", 0.8333, 0.3333, 0.0696], ["C", 0.0, 0.6667, 0.0696], ["C", 0.0, 0.1667, 0.0696], ["Si", 0.1667, 0.5, 0.1116], ["Si", 0.3333, 0.8333, 0.1116], ["Si", 0.1667, 1.0, 0.1116], ["Si", 0.3333, 0.3333, 0.1116], ["Si", 0.5, 0.6667, 0.1116], ["Si", 0.5, 0.1667, 0.1116], ["Si", 0.6667, 0.5, 0.1116], ["Si", 0.8333, 0.8333, 0.1116], ["Si", 0.6667, 1.0, 0.1116], ["Si", 0.8333, 0.3333, 0.1116], ["Si", 0.0, 0.6667, 0.1116], ["Si", 0.0, 0.1667, 0.1116], ["C", 0.1667, 0.6667, 0.1255], ["C", 0.3333, 0.0, 0.1255], ["C", 0.1667, 0.1667, 0.1255], ["C", 0.3333, 0.5, 0.1255], ["C", 0.5, 0.8333, 0.1255], ["C", 0.5, 0.3333, 0.1255], ["C", 0.6667, 0.6667, 0.1255], ["C", 0.8333, 0.0, 0.1255], ["C", 0.6667, 0.1667, 0.1255], ["C", 0.8333, 0.5, 0.1255], ["C", 0.0, 0.8333, 0.1255], ["C", 0.0, 0.3333, 0.1255], ["Si", 0.1667, 0.6667, 0.1673], ["Si", 0.3333, 0.0, 0.1673], ["Si", 0.1667, 0.1667, 0.1673], ["Si", 0.3333, 0.5, 0.1673], ["Si", 0.5, 0.8333, 0.1673], ["Si", 0.5, 0.3333, 0.1673], ["Si", 0.6667, 0.6667, 0.1673], ["Si", 0.8333, 0.0, 0.1673], ["Si", 0.6667, 0.1667, 0.1673], ["Si", 0.8333, 0.5, 0.1673], ["Si", 0.0, 0.8333, 0.1673], ["Si", 0.0, 0.3333, 0.1673], ["C", 1.0, 0.5, 0.1812], ["C", 0.1667, 0.8333, 0.1812], ["C", 0.0, 0.0, 0.1812], ["C", 0.1667, 0.3333, 0.1812], ["C", 0.3333, 0.6667, 0.1812], ["C", 0.3333, 0.1667, 0.1812], ["C", 0.5, 0.5, 0.1812], ["C", 0.6667, 0.8333, 0.1812], ["C", 0.5, 1.0, 0.1812], ["C", 0.6667, 0.3333, 0.1812], ["C", 0.8333, 0.6667, 0.1812], ["C", 0.8333, 0.1667, 0.1812], ["Si", 1.0, 0.5, 0.2231], ["Si", 0.1667, 0.8333, 0.2231], ["Si", 0.0, 0.0, 0.2231], ["Si", 0.1667, 0.3333, 0.2231], ["Si", 0.3333, 0.6667, 0.2231], ["Si", 0.3333, 0.1667, 0.2231], ["Si", 0.5, 0.5, 0.2231], ["Si", 0.6667, 0.8333, 0.2231], ["Si", 0.5, 1.0, 0.2231], ["Si", 0.6667, 0.3333, 0.2231], ["Si", 0.8333, 0.6667, 0.2231], ["Si", 0.8333, 0.1667, 0.2231], ["C", 0.1667, 0.6667, 0.2371], ["C", 0.3333, 0.0, 0.2371], ["C", 0.1667, 0.1667, 0.2371], ["C", 0.3333, 0.5, 0.2371], ["C", 0.5, 0.8333, 0.2371], ["C", 0.5, 0.3333, 0.2371], ["C", 0.6667, 0.6667, 0.2371], ["C", 0.8333, 0.0, 0.2371], ["C", 0.6667, 0.1667, 0.2371], ["C", 0.8333, 0.5, 0.2371], ["C", 0.0, 0.8333, 0.2371], ["C", 0.0, 0.3333, 0.2371], ["H", 0.1667, 0.6667, 0.2608], ["H", 0.3333, 0.0, 0.2608], ["H", 0.1667, 0.1667, 0.2608], ["H", 0.3333, 0.5, 0.2608], ["H", 0.5, 0.8333, 0.2608], ["H", 0.5, 0.3333, 0.2608], ["H", 0.6667, 0.6667, 0.2608], ["H", 0.8333, 0.0, 0.2608], ["H", 0.6667, 0.1667, 0.2608], ["H", 0.8333, 0.5, 0.2608], ["H", 0.0, 0.8333, 0.2608], ["H", 0.0, 0.3333, 0.2608], ["Ti", 0.1283, 0.5843, 0.7771], ["O", 0.1174, 0.6008, 0.7001], ["O", 0.4823, 0.9874, 0.9636], ["N", 0.153, 0.506, 0.9143], ["N", 0.3312, 0.3365, 0.9143], ["N", 0.3305, 0.1702, 0.9615], ["N", 0.0228, 0.8351, 0.7036], ["Ti", 0.4622, 0.8486, 0.7752], ["Ti", 0.9822, 0.3355, 0.6687], ["Ti", 0.8778, 0.4897, 0.7214], ["Ti", 0.5366, 0.4209, 0.788], ["N", 0.3002, 0.6765, 0.8016], ["O", 0.1042, 0.1681, 0.7582], ["O", 0.4895, 0.1678, 0.9157], ["N", 0.3339, 0.6605, 0.6412], ["N", 0.0458, 0.2233, 0.9077], ["O", 0.9858, 0.9688, 0.6446], ["O", 0.5008, 0.4845, 0.9636], ["O", 0.6172, 0.8297, 0.7572], ["Ti", 0.7323, 0.8841, 0.7226], ["O", 0.1389, 0.3073, 0.964], ["O", 0.1, 0.3067, 0.6918], ["O", 0.6454, 0.8189, 0.6431], ["N", 0.4115, 0.7719, 0.6908], ["Ta", 0.6387, 0.4705, 0.6686], ["O", 0.8632, 0.1818, 0.7446], ["O", 0.0162, 0.4987, 0.9631], ["Ta", 0.9881, 0.8163, 0.9338], ["O", 0.7784, 0.5528, 0.7], ["N", 0.1608, 0.8337, 0.9618], ["O", 0.5732, 0.0507, 0.7641], ["O", 0.007, 0.6462, 0.7502], ["O", 0.8326, 0.8028, 0.9074], ["O", 0.1552, 0.8138, 0.6408], ["O", 0.332, 0.8369, 0.9184], ["O", 0.5804, 0.821, 0.8114], ["O", 0.8228, 0.3057, 0.9092], ["O", 0.6611, 0.0067, 0.7073], ["Ti", 0.1676, 0.8222, 0.7258], ["Ta", 0.2221, 0.7161, 0.6657], ["O", 0.5988, 0.1491, 0.8591], ["O", 0.8571, 0.1904, 0.6437], ["Ti", 0.0471, 0.0117, 0.7331], ["O", 0.7466, 0.3598, 0.7455], ["Ta", 0.2187, 0.3964, 0.8928], ["O", 0.5142, 0.1323, 0.7117], ["O", 0.6242, 0.9914, 0.9111], ["O", 0.6457, 0.3375, 0.9629], ["O", 0.4835, 0.3416, 0.6929], ["Ti", 0.2776, 0.5942, 0.7207], ["Ti", 0.5085, 0.3516, 0.9386], ["O", 0.4513, 0.5185, 0.8022], ["Ti", 0.7687, 0.8977, 0.7924], ["Ti", 0.3189, 0.0002, 0.9367], ["O", 0.071, 0.7196, 0.8056], ["Ti", 0.4588, 0.1117, 0.833], ["O", 0.6671, 0.3474, 0.6436], ["O", 0.5044, 0.6916, 0.9152], ["N", 0.3087, 0.7576, 0.7471], ["O", 0.6451, 0.8452, 0.9638], ["Ti", 0.9006, 0.7238, 0.7832], ["O", 0.8533, 0.8086, 0.8123], ["N", 0.8809, 0.8676, 0.7563], ["Ta", 0.1666, 0.1679, 0.9353], ["O", 0.8764, 0.0876, 0.798], ["O", 0.1695, 0.3436, 0.6414], ["O", 0.447, 0.3192, 0.7544], ["O", 0.0314, 0.5132, 0.6442], ["O", 0.8492, 0.6922, 0.9636], ["N", 0.1609, 0.9984, 0.9166], ["O", 0.8485, 0.1926, 0.9634], ["O", 0.9122, 0.9987, 0.7032], ["O", 0.2255, 0.1674, 0.704], ["Ta", 0.642, 0.6632, 0.8973], ["O", 0.3323, 0.6863, 0.9632], ["O", 0.4119, 0.9545, 0.8067], ["O", 0.3206, 0.2009, 0.6446], ["O", 0.5, 0.0014, 0.6454], ["O", 0.2876, 0.4633, 0.8533], ["Ti", 0.3846, 0.19, 0.725], ["O", 0.7292, 0.5578, 0.7822], ["Ti", 0.1756, 0.6748, 0.9353], ["Ti", 0.4917, 0.976, 0.6862], ["O", 0.008, 0.0004, 0.9627], ["O", 0.017, 0.4097, 0.7945], ["O", 0.8601, 0.3455, 0.6958], ["O", 0.2297, 0.9996, 0.7438], ["O", 0.5864, 0.6633, 0.858], ["Ti", 0.4914, 0.678, 0.6683], ["O", 0.6243, 0.4879, 0.9078], ["O", 0.4967, 0.278, 0.8147], ["O", 0.6894, 0.7462, 0.6948], ["O", 0.2801, 0.9818, 0.8481], ["N", 0.3713, 0.5153, 0.6964], ["Ti", 0.9956, 0.2443, 0.773], ["O", 0.1531, 0.4645, 0.7483], ["N", 0.4996, 0.5046, 0.6459], ["O", 0.8145, 0.6625, 0.6457], ["Ta", 0.4241, 0.6363, 0.8312], ["Ti", 0.6392, 0.1579, 0.8991], ["Ti", 0.8997, 0.8417, 0.6766], ["O", 0.3289, 0.7336, 0.8561], ["Ta", 0.9749, 0.33, 0.9337], ["O", 0.0229, 0.6827, 0.9147], ["Ti", 0.5122, 0.8481, 0.9381], ["Ta", 0.2492, 0.8041, 0.8288], ["O", 0.2853, 0.9015, 0.6909], ["Ti", 0.6867, 0.165, 0.7361], ["Ta", 0.285, 0.3274, 0.6754]]}, "structure_after_r2scan": {"lattice_angstrom": [[9.228, 5.328, 0.0], [-9.228, 5.328, 0.0], [0.0, 0.0, 45.143]], "sites_fractional": [["Si", 0.0066, 0.5025, 0.6073], ["Si", 0.1659, 0.832, 0.6053], ["Si", 0.998, 0.9951, 0.6085], ["Si", 0.1683, 0.3339, 0.6053], ["Si", 0.3345, 0.6642, 0.604], ["Si", 0.3301, 0.1712, 0.6091], ["Si", 0.501, 0.5, 0.607], ["Si", 0.6637, 0.8318, 0.6072], ["Si", 0.4995, 0.9987, 0.6083], ["Si", 0.6672, 0.333, 0.6065], ["Si", 0.8318, 0.6665, 0.6083], ["Si", 0.8375, 0.168, 0.6076], ["C", 0.1677, 0.6668, 0.5917], ["C", 0.3338, 0.0033, 0.5948], ["C", 0.1629, 0.1635, 0.5935], ["C", 0.3355, 0.4978, 0.5917], ["C", 0.5005, 0.8352, 0.5925], ["C", 0.5003, 0.3325, 0.5935], ["C", 0.6675, 0.6668, 0.5933], ["C", 0.8331, 0.9991, 0.5943], ["C", 0.6677, 0.1659, 0.5945], ["C", 0.8361, 0.501, 0.5945], ["C", 0.9981, 0.8306, 0.5934], ["C", 0.0014, 0.3348, 0.5928], ["Si", 0.1664, 0.6662, 0.5506], ["Si", 0.3338, 0.0012, 0.552], ["Si", 0.1656, 0.1654, 0.5516], ["Si", 0.3341, 0.4994, 0.5506], ["Si", 0.5003, 0.8342, 0.5511], ["Si", 0.4996, 0.333, 0.5516], ["Si", 0.6668, 0.6665, 0.5515], ["Si", 0.8335, 0.9998, 0.5519], ["Si", 0.6666, 0.1661, 0.5518], ["Si", 0.8342, 0.5006, 0.5518], ["Si", 0.9989, 0.8326, 0.5514], ["Si", 0.0001, 0.3336, 0.5512], ["C", 0.1667, 0.5, 0.5375], ["C", 0.3333, 0.8333, 0.5375], ["C", 0.1667, 1.0, 0.5375], ["C", 0.3333, 0.3333, 0.5375], ["C", 0.5, 0.6667, 0.5375], ["C", 0.5, 0.1667, 0.5375], ["C", 0.6667, 0.5, 0.5375], ["C", 0.8333, 0.8333, 0.5375], ["C", 0.6667, 1.0, 0.5375], ["C", 0.8333, 0.3333, 0.5375], ["C", 0.0, 0.6667, 0.5375], ["C", 0.0, 0.1667, 0.5375], ["Si", 0.1667, 0.5, 0.4955], ["Si", 0.3333, 0.8333, 0.4955], ["Si", 0.1667, 1.0, 0.4955], ["Si", 0.3333, 0.3333, 0.4955], ["Si", 0.5, 0.6667, 0.4955], ["Si", 0.5, 0.1667, 0.4955], ["Si", 0.6667, 0.5, 0.4955], ["Si", 0.8333, 0.8333, 0.4955], ["Si", 0.6667, 1.0, 0.4955], ["Si", 0.8333, 0.3333, 0.4955], ["Si", 0.0, 0.6667, 0.4955], ["Si", 0.0, 0.1667, 0.4955], ["C", 0.1667, 0.6667, 0.4815], ["C", 0.3333, 0.0, 0.4815], ["C", 0.1667, 0.1667, 0.4815], ["C", 0.3333, 0.5, 0.4815], ["C", 0.5, 0.8333, 0.4815], ["C", 0.5, 0.3333, 0.4815], ["C", 0.6667, 0.6667, 0.4815], ["C", 0.8333, 0.0, 0.4815], ["C", 0.6667, 0.1667, 0.4815], ["C", 0.8333, 0.5, 0.4815], ["C", 0.0, 0.8333, 0.4815], ["C", 0.0, 0.3333, 0.4815], ["Si", 0.1667, 0.6667, 0.4397], ["Si", 0.3333, 0.0, 0.4397], ["Si", 0.1667, 0.1667, 0.4397], ["Si", 0.3333, 0.5, 0.4397], ["Si", 0.5, 0.8333, 0.4397], ["Si", 0.5, 0.3333, 0.4397], ["Si", 0.6667, 0.6667, 0.4397], ["Si", 0.8333, 0.0, 0.4397], ["Si", 0.6667, 0.1667, 0.4397], ["Si", 0.8333, 0.5, 0.4397], ["Si", 0.0, 0.8333, 0.4397], ["Si", 0.0, 0.3333, 0.4397], ["C", 1.0, 0.5, 0.4259], ["C", 0.1667, 0.8333, 0.4259], ["C", 0.0, 0.0, 0.4259], ["C", 0.1667, 0.3333, 0.4259], ["C", 0.3333, 0.6667, 0.4259], ["C", 0.3333, 0.1667, 0.4259], ["C", 0.5, 0.5, 0.4259], ["C", 0.6667, 0.8333, 0.4259], ["C", 0.5, 1.0, 0.4259], ["C", 0.6667, 0.3333, 0.4259], ["C", 0.8333, 0.6667, 0.4259], ["C", 0.8333, 0.1667, 0.4259], ["Si", 1.0, 0.5, 0.384], ["Si", 0.1667, 0.8333, 0.384], ["Si", 0.0, 0.0, 0.384], ["Si", 0.1667, 0.3333, 0.384], ["Si", 0.3333, 0.6667, 0.384], ["Si", 0.3333, 0.1667, 0.384], ["Si", 0.5, 0.5, 0.384], ["Si", 0.6667, 0.8333, 0.384], ["Si", 0.5, 1.0, 0.384], ["Si", 0.6667, 0.3333, 0.384], ["Si", 0.8333, 0.6667, 0.384], ["Si", 0.8333, 0.1667, 0.384], ["C", 0.1667, 0.6667, 0.37], ["C", 0.3333, 0.0, 0.37], ["C", 0.1667, 0.1667, 0.37], ["C", 0.3333, 0.5, 0.37], ["C", 0.5, 0.8333, 0.37], ["C", 0.5, 0.3333, 0.37], ["C", 0.6667, 0.6667, 0.37], ["C", 0.8333, 0.0, 0.37], ["C", 0.6667, 0.1667, 0.37], ["C", 0.8333, 0.5, 0.37], ["C", 0.0, 0.8333, 0.37], ["C", 0.0, 0.3333, 0.37], ["H", 0.1667, 0.6667, 0.3463], ["H", 0.3333, 0.0, 0.3463], ["H", 0.1667, 0.1667, 0.3463], ["H", 0.3333, 0.5, 0.3463], ["H", 0.5, 0.8333, 0.3463], ["H", 0.5, 0.3333, 0.3463], ["H", 0.6667, 0.6667, 0.3463], ["H", 0.8333, 0.0, 0.3463], ["H", 0.6667, 0.1667, 0.3463], ["H", 0.8333, 0.5, 0.3463], ["H", 0.0, 0.8333, 0.3463], ["H", 0.0, 0.3333, 0.3463], ["Si", 0.0016, 0.4999, 1.0], ["Si", 0.1657, 0.8334, 0.0001], ["Si", 0.9997, 0.999, 0.9998], ["Si", 0.162, 0.3294, 0.0005], ["Si", 0.3332, 0.6692, 0.9999], ["Si", 0.3336, 0.1677, 0.0003], ["Si", 0.4995, 0.498, 0.9999], ["Si", 0.6633, 0.835, 0.0003], ["Si", 0.4973, 0.9988, 0.0003], ["Si", 0.6633, 0.3338, 0.9993], ["Si", 0.8348, 0.6701, 0.9997], ["Si", 0.8338, 0.1694, 0.9999], ["C", 0.1659, 0.6666, 0.0139], ["C", 0.3324, 0.0004, 0.0141], ["C", 0.1656, 0.1656, 0.0141], ["C", 0.3316, 0.4995, 0.0125], ["C", 0.4982, 0.8336, 0.0148], ["C", 0.4991, 0.3333, 0.0147], ["C", 0.6659, 0.6677, 0.013], ["C", 0.8333, 0.0011, 0.013], ["C", 0.6655, 0.1671, 0.013], ["C", 0.8334, 0.5006, 0.0125], ["C", 0.9999, 0.8343, 0.0143], ["C", 0.9993, 0.334, 0.0145], ["Si", 0.1665, 0.6666, 0.0557], ["Si", 0.3331, 0.0001, 0.0557], ["Si", 0.1665, 0.1662, 0.0558], ["Si", 0.3329, 0.4998, 0.0552], ["Si", 0.4994, 0.8333, 0.056], ["Si", 0.4997, 0.333, 0.0559], ["Si", 0.6665, 0.6667, 0.0553], ["Si", 0.8335, 0.0002, 0.0554], ["Si", 0.6663, 0.1667, 0.0553], ["Si", 0.8333, 0.5, 0.0552], ["Si", 0.0002, 0.8336, 0.0558], ["Si", 0.9999, 0.3335, 0.0559], ["C", 0.1667, 0.5, 0.0696], ["C", 0.3333, 0.8333, 0.0696], ["C", 0.1667, 1.0, 0.0696], ["C", 0.3333, 0.3333, 0.0696], ["C", 0.5, 0.6667, 0.0696], ["C", 0.5, 0.1667, 0.0696], ["C", 0.6667, 0.5, 0.0696], ["C", 0.8333, 0.8333, 0.0696], ["C", 0.6667, 1.0, 0.0696], ["C", 0.8333, 0.3333, 0.0696], ["C", 0.0, 0.6667, 0.0696], ["C", 0.0, 0.1667, 0.0696], ["Si", 0.1667, 0.5, 0.1116], ["Si", 0.3333, 0.8333, 0.1116], ["Si", 0.1667, 1.0, 0.1116], ["Si", 0.3333, 0.3333, 0.1116], ["Si", 0.5, 0.6667, 0.1116], ["Si", 0.5, 0.1667, 0.1116], ["Si", 0.6667, 0.5, 0.1116], ["Si", 0.8333, 0.8333, 0.1116], ["Si", 0.6667, 1.0, 0.1116], ["Si", 0.8333, 0.3333, 0.1116], ["Si", 0.0, 0.6667, 0.1116], ["Si", 0.0, 0.1667, 0.1116], ["C", 0.1667, 0.6667, 0.1255], ["C", 0.3333, 0.0, 0.1255], ["C", 0.1667, 0.1667, 0.1255], ["C", 0.3333, 0.5, 0.1255], ["C", 0.5, 0.8333, 0.1255], ["C", 0.5, 0.3333, 0.1255], ["C", 0.6667, 0.6667, 0.1255], ["C", 0.8333, 0.0, 0.1255], ["C", 0.6667, 0.1667, 0.1255], ["C", 0.8333, 0.5, 0.1255], ["C", 0.0, 0.8333, 0.1255], ["C", 0.0, 0.3333, 0.1255], ["Si", 0.1667, 0.6667, 0.1673], ["Si", 0.3333, 0.0, 0.1673], ["Si", 0.1667, 0.1667, 0.1673], ["Si", 0.3333, 0.5, 0.1673], ["Si", 0.5, 0.8333, 0.1673], ["Si", 0.5, 0.3333, 0.1673], ["Si", 0.6667, 0.6667, 0.1673], ["Si", 0.8333, 0.0, 0.1673], ["Si", 0.6667, 0.1667, 0.1673], ["Si", 0.8333, 0.5, 0.1673], ["Si", 0.0, 0.8333, 0.1673], ["Si", 0.0, 0.3333, 0.1673], ["C", 1.0, 0.5, 0.1812], ["C", 0.1667, 0.8333, 0.1812], ["C", 0.0, 0.0, 0.1812], ["C", 0.1667, 0.3333, 0.1812], ["C", 0.3333, 0.6667, 0.1812], ["C", 0.3333, 0.1667, 0.1812], ["C", 0.5, 0.5, 0.1812], ["C", 0.6667, 0.8333, 0.1812], ["C", 0.5, 1.0, 0.1812], ["C", 0.6667, 0.3333, 0.1812], ["C", 0.8333, 0.6667, 0.1812], ["C", 0.8333, 0.1667, 0.1812], ["Si", 1.0, 0.5, 0.2231], ["Si", 0.1667, 0.8333, 0.2231], ["Si", 0.0, 0.0, 0.2231], ["Si", 0.1667, 0.3333, 0.2231], ["Si", 0.3333, 0.6667, 0.2231], ["Si", 0.3333, 0.1667, 0.2231], ["Si", 0.5, 0.5, 0.2231], ["Si", 0.6667, 0.8333, 0.2231], ["Si", 0.5, 1.0, 0.2231], ["Si", 0.6667, 0.3333, 0.2231], ["Si", 0.8333, 0.6667, 0.2231], ["Si", 0.8333, 0.1667, 0.2231], ["C", 0.1667, 0.6667, 0.2371], ["C", 0.3333, 0.0, 0.2371], ["C", 0.1667, 0.1667, 0.2371], ["C", 0.3333, 0.5, 0.2371], ["C", 0.5, 0.8333, 0.2371], ["C", 0.5, 0.3333, 0.2371], ["C", 0.6667, 0.6667, 0.2371], ["C", 0.8333, 0.0, 0.2371], ["C", 0.6667, 0.1667, 0.2371], ["C", 0.8333, 0.5, 0.2371], ["C", 0.0, 0.8333, 0.2371], ["C", 0.0, 0.3333, 0.2371], ["H", 0.1667, 0.6667, 0.2608], ["H", 0.3333, 0.0, 0.2608], ["H", 0.1667, 0.1667, 0.2608], ["H", 0.3333, 0.5, 0.2608], ["H", 0.5, 0.8333, 0.2608], ["H", 0.5, 0.3333, 0.2608], ["H", 0.6667, 0.6667, 0.2608], ["H", 0.8333, 0.0, 0.2608], ["H", 0.6667, 0.1667, 0.2608], ["H", 0.8333, 0.5, 0.2608], ["H", 0.0, 0.8333, 0.2608], ["H", 0.0, 0.3333, 0.2608], ["Ti", 0.1399, 0.5752, 0.7765], ["O", 0.1247, 0.5952, 0.6999], ["O", 0.4831, 0.9862, 0.9639], ["N", 0.1591, 0.5013, 0.9153], ["N", 0.3313, 0.3328, 0.9145], ["N", 0.3331, 0.1688, 0.9616], ["N", 0.0311, 0.8215, 0.7028], ["Ti", 0.4752, 0.841, 0.7751], ["Ti", 0.9893, 0.3285, 0.6677], ["Ti", 0.888, 0.4827, 0.7213], ["Ti", 0.5469, 0.4134, 0.7875], ["N", 0.3091, 0.6686, 0.8014], ["O", 0.117, 0.1626, 0.7598], ["O", 0.4936, 0.1654, 0.916], ["N", 0.335, 0.657, 0.6414], ["N", 0.045, 0.2191, 0.9083], ["O", 0.99, 0.9688, 0.6446], ["O", 0.5012, 0.4824, 0.9639], ["O", 0.6338, 0.8241, 0.7571], ["Ti", 0.7441, 0.8818, 0.7218], ["O", 0.1383, 0.3038, 0.9642], ["O", 0.1011, 0.2911, 0.6914], ["O", 0.6466, 0.8176, 0.6431], ["N", 0.4187, 0.7664, 0.6911], ["Ta", 0.6447, 0.4701, 0.6683], ["O", 0.869, 0.1589, 0.7452], ["O", 0.0191, 0.4975, 0.9631], ["Ta", 0.9922, 0.8138, 0.9343], ["O", 0.7785, 0.5379, 0.7011], ["N", 0.1634, 0.8317, 0.9619], ["O", 0.585, 0.0418, 0.7637], ["O", 0.0181, 0.6383, 0.7504], ["O", 0.8372, 0.8, 0.9074], ["O", 0.1576, 0.8126, 0.6414], ["O", 0.3349, 0.8347, 0.9187], ["O", 0.5885, 0.8109, 0.8105], ["O", 0.8249, 0.3051, 0.9098], ["O", 0.672, 0.9996, 0.7061], ["Ti", 0.1746, 0.8143, 0.7259], ["Ta", 0.2246, 0.7136, 0.6656], ["O", 0.6062, 0.1393, 0.8589], ["O", 0.8577, 0.1846, 0.6438], ["Ti", 0.0628, 0.0105, 0.7347], ["O", 0.7639, 0.3502, 0.7464], ["Ta", 0.2166, 0.3889, 0.8924], ["O", 0.5278, 0.1269, 0.7113], ["O", 0.6301, 0.992, 0.9123], ["O", 0.6467, 0.3361, 0.9633], ["O", 0.4879, 0.334, 0.6922], ["Ti", 0.2851, 0.5863, 0.7198], ["Ti", 0.5117, 0.3509, 0.9392], ["O", 0.4597, 0.5081, 0.8019], ["Ti", 0.7786, 0.8867, 0.7925], ["Ti", 0.3234, 0.9978, 0.9372], ["O", 0.0813, 0.7131, 0.8058], ["Ti", 0.4699, 0.1052, 0.8325], ["O", 0.6708, 0.3462, 0.6436], ["O", 0.5119, 0.6916, 0.9155], ["N", 0.3191, 0.7497, 0.7472], ["O", 0.6469, 0.8442, 0.9644], ["Ti", 0.9107, 0.7158, 0.7835], ["O", 0.8553, 0.7931, 0.8129], ["N", 0.898, 0.8583, 0.7576], ["Ta", 0.1703, 0.166, 0.9357], ["O", 0.8879, 0.0772, 0.7998], ["O", 0.1713, 0.3431, 0.6416], ["O", 0.4583, 0.3094, 0.7538], ["O", 0.0336, 0.5101, 0.6444], ["O", 0.8514, 0.6903, 0.9637], ["N", 0.1649, 0.997, 0.9171], ["O", 0.8482, 0.19, 0.9638], ["O", 0.9267, 0.9904, 0.7042], ["O", 0.2331, 0.1616, 0.7046], ["Ta", 0.6474, 0.6606, 0.8973], ["O", 0.3361, 0.6862, 0.9635], ["O", 0.425, 0.9471, 0.8066], ["O", 0.3201, 0.1961, 0.6445], ["O", 0.5003, 0.996, 0.645], ["O", 0.2904, 0.4551, 0.8526], ["Ti", 0.3976, 0.1861, 0.7236], ["O", 0.7383, 0.5484, 0.7814], ["Ti", 0.1793, 0.6715, 0.9353], ["Ti", 0.502, 0.9705, 0.6854], ["O", 0.0092, 0.997, 0.9629], ["O", 0.0258, 0.3986, 0.7939], ["O", 0.8715, 0.3381, 0.6962], ["O", 0.2363, 0.9914, 0.7439], ["O", 0.5916, 0.6572, 0.8578], ["Ti", 0.4943, 0.6753, 0.667], ["O", 0.6266, 0.485, 0.9084], ["O", 0.5112, 0.2735, 0.8146], ["O", 0.7009, 0.7432, 0.6943], ["O", 0.2916, 0.9761, 0.8473], ["N", 0.3764, 0.508, 0.6958], ["Ti", 0.0002, 0.2304, 0.7743], ["O", 0.1611, 0.4572, 0.7475], ["N", 0.5032, 0.5011, 0.6459], ["O", 0.8181, 0.6589, 0.6458], ["Ta", 0.4304, 0.6252, 0.831], ["Ti", 0.643, 0.1551, 0.8993], ["Ti", 0.9104, 0.839, 0.6761], ["O", 0.3443, 0.73, 0.8557], ["Ta", 0.9757, 0.326, 0.9345], ["O", 0.0287, 0.682, 0.9148], ["Ti", 0.5152, 0.8445, 0.9385], ["Ta", 0.2607, 0.7976, 0.8285], ["O", 0.2961, 0.8975, 0.6913], ["Ti", 0.6996, 0.1571, 0.7358], ["Ta", 0.2868, 0.319, 0.675]]}, "definitions": "The barrier for holes is the channel's valence edge less the insulator's, and that for electrons is the insulator's conduction edge less the channel's. By our own rule, the glass's valence edge passes over one filled level for every 20 anions, which in oxides usually puts it 0.2 to 0.7 eV under the highest, and with nitrogen can put it further. Its conduction edge passes over up to as many empty levels that are spread over fewer than ten atoms.", "run_times": ["r²SCAN and HSE06 on the channel's crystal (8 atoms): 8 s on 16 vCPUs (Intel Xeon).", "melt, quench and vibrations of the glass with PET-MAD, 6 runs (109 atoms): 1,966 to 2,389 s each on 4 vCPUs (AMD EPYC).", "r²SCAN relaxation of the glass in the DFT code, 6 runs (109 atoms): 270 to 823 s each on 16 vCPUs (AMD EPYC).", "levels of the glass in the DFT code, once with HSE06 and twice with dielectric-dependent PBE0, 6 runs (109 atoms): 324 to 640 s each on 16 vCPUs (AMD EPYC, Intel Xeon).", "melt and quench of the insulator on the channel with PET-MAD, 10 runs (277 atoms): 812 to 1,460 s each on 16 vCPUs (AMD EPYC, Intel Xeon).", "r²SCAN relaxation of the stack in the DFT code, 10 runs (373 atoms): 227 to 1,441 s each on 16 vCPUs (AMD EPYC, Intel Xeon)."]}